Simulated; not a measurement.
{"formula": "SrAg2Ta2O7", "space_group": "Immm", "property": "relaxed structure and formation energy", "method": {"name": "r²SCAN", "program": "dft", "known_error": "On oxides and halides in our tests, it missed measured formation enthalpies by 0.07 eV per atom and volumes by 1% on average. Its competing phases and elements may have used any of our builds. Put on one zero, their energies agreed within 0.13 meV per atom in nine of ten, but about one magnetic run in fifty ended in another state."}, "notes": ["A learned potential took the relaxation's first steps, and DFT finished it. No distortion of lower symmetry was looked for, except any that an order of spins or orbitals brings, so the crystal may be unstable against one.", "The values with spin–orbit coupling rest on a further run, with no atom moved. All the others leave it out.", "The hull is built from a list of measured and predicted phases of these elements, in the same method. Most of those were relaxed by a learned potential and then loosely by DFT, which in a few left the potential's cell as it was.", "In our tests the cohesive energies of 22 transition metals missed by 0.4 eV per atom on average, and a compound carries its elements' errors in proportion.", "A label such as O1 counts that element's sites, in the structure's order.", "The formation energy is relative to fcc Ag, fcc Sr (ferromagnetic in r²SCAN, unlike the real metal; the moments lower that metal by about 8 meV per Sr atom), bcc Ta and O₂ molecules.", "Our list of phases has no other structure of this formula, so none was compared.", "r²SCAN puts Cu's and Ag's filled d levels too high, so such a compound's gap is typically 0.8 to 1.5 eV too narrow, and can close."], "structure": {"cell": {"a": 3.959, "b": 3.968, "c": 21.188}, "sites": [["Ag", "4i", 0, 0, 0.2464], ["Sr", "2b", 0, 0.5, 0.5], ["Ta", "4j", 0.5, 0, 0.4023], ["O", "2d", 0.5, 0, 0.5], ["O", "4i", 0, 0, 0.0884], ["O", "4i", 0, 0, 0.4119], ["O", "4j", 0.5, 0, 0.3127]], "relaxed_in": "r²SCAN", "before_relaxation": {"source": "a calculated one from the Alexandria database", "space_group": "Immm", "cell": {"a": 3.983, "b": 4, "c": 21.732}, "sites": [["Ag", "4i", 0, 0, 0.2358], ["Sr", "2b", 0, 0.5, 0.5], ["Ta", "4j", 0.5, 0, 0.4039], ["O", "2d", 0.5, 0, 0.5], ["O", "4i", 0, 0, 0.0873], ["O", "4i", 0, 0, 0.4135], ["O", "4j", 0.5, 0, 0.3153]]}}, "values": {"formation_energy_eV_per_atom": -2.453, "energy_above_hull_meV_per_atom": 56, "cohesive_energy_eV_per_atom": 6.06, "band_gap_eV": 1.45, "gap_is_direct": false, "least_direct_gap_eV": 1.63, "density_g_per_cm3": 7.75, "volume_Å3_per_atom": 13.87, "magnetic_order": "none", "formation_energy_with_spin_orbit_eV_per_atom": -2.449, "band_gap_with_spin_orbit_eV": 1.42, "least_direct_gap_with_spin_orbit_eV": 1.56, "dimensions_of_bonding": 3, "is_polar": false, "nearest_neighbours_Å": {"Ta–O": 1.9, "Ag–O": 2.35, "Sr–O": 2.72}, "neighbours": {"Ag": "4 O (2 at 2.35 and 2 at 2.43 Å) and 4 Ag at 2.81 Å [AgO₄ tetrahedron, angles 108 to 115°]", "Sr": "12 O (4 at 2.72, 4 at 2.73 and 4 at 2.80 Å) [SrO₁₂ cuboctahedron]", "Ta": "6 O (1 at 1.90, 4 at 1.99 and 1 at 2.07 Å) [TaO₆ octahedron, angles 84 to 96°]", "O1": "2 Ta at 2.07 Å (180° apart) and 4 Sr at 2.80 Å", "O2 and O3": "2 Ta at 1.99 Å (168 to 169° apart) and 2 Sr at 2.72 to 2.73 Å", "O4": "1 Ta at 1.90 Å and 4 Ag (2 at 2.35 and 2 at 2.43 Å)"}, "shortest_distances_of_other_pairs_Å": {"Sr–Ta": 3.48, "Ag–Ta": 3.72, "Sr–Sr": 3.96, "Ta–Ta": 3.96}, "lowest_mixture_of_other_formulas": [{"formula": "SrTa2O6", "space_group": "Pnma", "share_of_atoms": 0.75, "formation_energy_eV_per_atom": -3.296, "structure_is_from": "the Materials Project"}, {"formula": "Ag2O", "space_group": "Pn-3m", "share_of_atoms": 0.25, "formation_energy_eV_per_atom": -0.148, "structure_is_from": "the Materials Project"}], "energy_above_that_mixture_meV_per_atom": 56}, "notes_on_the_results": {"notes": ["Through its 4 O, Ag shares edges with 4 Ag, and corners with 4 Ag (Ag–O–Ag 109 to 115°) and 4 Ta. Through its 12 O, Sr shares faces with 4 Sr and 8 Ta, and corners with 4 Sr. Through its 6 O, Ta shares faces with 4 Sr, and corners with 4 Ag and 5 Ta (Ta–O–Ta 168 to 180°).", "No moments survive from a start with parallel spins.", "The band gap is indirect, from a point near k = (0, 0.28, 1) to Γ. The least direct gap lies at Γ. Here k is in the reciprocal axes of the conventional cell."]}, "run_times": {"relaxation_and_ground_state": ["The learned potential PET-MAD, first guess at the structure, which DFT may not use (12 atoms): 14 s on 4 vCPUs (AMD EPYC).", "r²SCAN single point, 2 runs (12 atoms): 6 s (35 k-points) and 11 s (64 k-points, spin-polarised) on 4 vCPUs (AMD EPYC).", "r²SCAN relaxation, 2 runs (12 atoms, 64 k-points): 15 s (6 steps) and 16 s (7 steps) on 4 vCPUs (AMD EPYC).", "r²SCAN relaxation (12 atoms, 240 k-points, 2 steps): 8 s on 16 vCPUs (AMD EPYC).", "r²SCAN single point with band energies, 3 runs (12 atoms, 64 k-points): from 9 s (bands at 10 k-points) to 23 s (bands at 94 k-points) on 4 vCPUs (AMD EPYC), summing to 42 s.", "r²SCAN+SOC single point with band energies (12 atoms, 35 k-points, bands at 10 k-points): 15 s on 4 vCPUs (AMD EPYC).", "Together these used 10 vCPU-minutes."]}}